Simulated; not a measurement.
{"formula": "Mn8Ga4CN3", "space_group": "P-3m1", "property": "plasma frequency and Fermi velocity", "method": {"name": "r²SCAN", "program": "The DFT code and BoltzTraP2 26.3.1", "known_error": "In our tests on 28 metals, its plasma frequencies missed the measured ones by 13% in the median and were mostly too high, most of all in the magnets Fe and FeSn, at 1.7 and 2.6 times the measured."}, "notes": ["BoltzTraP2 interpolated the bands from 3595 irreducible k-points. The sums over the Fermi surface are at 300 K, without spin–orbit coupling, averaged over magnetic domains. The plasma frequency is Drude's, unscreened. All electrons are taken to have one mean free path λ, which isn't calculated. Correlations that make electrons heavier are left out.", "These are the figures of the magnetic order that is given, and can change much with that order.", "The remaining notes are on the crystal's structure and ground state.", "r²SCAN can give a metal moments that are too large, or that the real one lacks, and can choose the wrong order.", "r²SCAN's large moments on Mn made several metals' volumes over 5% too large in our tests."], "caution": "The crystal's structure or ground state is in some doubt; see the notes after the results.", "values": {"plasma_frequency_eV": 2.27, "rms_fermi_velocity_1e5_m_per_s": 2.32, "resistivity_times_mean_free_path_1e-16_ohm_m2": 24.6, "lowest_plasma_frequency_eV": 1.5, "highest_plasma_frequency_eV": 2.56, "resistivity_times_mean_free_path_along_best_axis_1e-16_ohm_m2": 19.7, "resistivity_times_mean_free_path_along_worst_axis_1e-16_ohm_m2": 49.8}, "structure": {"cell": {"a": 2.915, "c": 25.641}, "sites": [["Mn", "2d", "1/3", "2/3", 0.043], ["Mn", "2d", "1/3", "2/3", 0.2024], ["Mn", "2d", "1/3", "2/3", 0.5446], ["Mn", "2d", "1/3", "2/3", 0.7083], ["Ga", "2d", "1/3", "2/3", 0.3736], ["Ga", "2d", "1/3", "2/3", 0.8785], ["C", "1a", 0, 0, 0], ["N", "1b", 0, 0, 0.5], ["N", "2c", 0, 0, 0.2472]], "relaxed_in": "r²SCAN", "starting_structure": "a calculated one, made by putting other elements into a structure from the Materials Project or the Crystallography Open Database and relaxing it with the learned potential PET-OMat"}, "ground_state": {"method": "r²SCAN", "program": "dft", "energy_above_hull_meV_per_atom": 46, "magnetic_order": "antiferromagnetic"}, "notes_on_the_results": {"notes": ["The plasma frequency is 2.56 eV in the ab plane and 1.50 along c, with a root mean square of 2.27. On their own k-mesh, these sums have 0.43 states per eV and atom at the Fermi level.", "The resistivity times λ is 19.7 × 10⁻¹⁶ Ω m² in the ab plane and 49.8 along c, with a harmonic mean of 24.6.", "The remaining notes are on the crystal's structure and ground state.", "In its magnetic order, a distortion strains the crystal by up to 1.3% and shifts atoms by up to 0.09 Å, which is averaged out in the structure that is given."]}, "run_times": {"this_property": ["r²SCAN single point with band energies, 22 runs (32 atoms, 324 k-points, spin-polarised): from 1.7 min (bands at 294 k-points) to 8.9 min (bands at 359 k-points) on 16 vCPUs, summing to 89 min.", "BoltzTraP2, band interpolation and Boltzmann transport, 4 runs (32 atoms, 24 bands): from 4 s (73 irreducible k-points) to 10 s (1,175 irreducible k-points) on 4 vCPUs (AMD EPYC), summing to 23 s.", "BoltzTraP2, band interpolation and Boltzmann transport (32 atoms, 24 bands, 3,595 irreducible k-points): 35 s on 32 vCPUs (AMD EPYC).", "Together these used 24 vCPU-hours."]}}